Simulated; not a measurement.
{"formula": "Na6InCl8", "space_group": "Fm-3m", "property": "relaxed structure and formation energy", "method": {"name": "r²SCAN", "program": "dft", "known_error": "On oxides and halides in our tests, it missed measured formation enthalpies by 0.07 eV per atom and volumes by 1% on average. Its competing phases and elements may have used any of our builds. Put on one zero, their energies agreed within 0.13 meV per atom in nine of ten, but about one magnetic run in fifty ended in another state."}, "notes": ["A learned potential took the relaxation's first steps, and DFT finished it. No distortion of lower symmetry was looked for, except any that an order of spins or orbitals brings, so the crystal may be unstable against one.", "The hull is built from a list of measured and predicted phases of these elements, in the same method. Most of those were relaxed by a learned potential and then loosely by DFT, which in a few left the potential's cell as it was.", "A label such as Cl1 counts that element's sites, in the structure's order.", "The formation energy is relative to bcc Na, tetragonal In and Cl₂ molecules.", "Our list of phases has no other structure of this formula, so none was compared.", "Its gap is called direct or indirect in the zone of the magnetic cell, which is twice as large as the crystal's primitive cell and folds its bands.", "r²SCAN can choose the wrong magnetic order, or give one to a crystal that really has none."], "caution": "Some of these results are doubtful; see the notes after them.", "structure": {"cell": {"a": 11.277}, "sites": [["Na", "24d", 0, 0.25, 0.25], ["In", "4a", 0, 0, 0], ["Cl", "8c", 0.25, 0.25, 0.25], ["Cl", "24e", 0.2447, 0, 0]], "relaxed_in": "r²SCAN", "before_relaxation": {"source": "a calculated one from the Alexandria database", "space_group": "Fm-3m", "cell": {"a": 11.444}, "sites": [["Na", "24d", 0, 0.25, 0.25], ["In", "4a", 0, 0, 0], ["Cl", "8c", 0.25, 0.25, 0.25], ["Cl", "24e", 0.2434, 0, 0]]}}, "values": {"formation_energy_eV_per_atom": -1.881, "energy_above_hull_meV_per_atom": 54, "cohesive_energy_eV_per_atom": 3.16, "band_gap_eV": 0.32, "gap_is_direct": false, "least_direct_gap_eV": 0.63, "density_g_per_cm3": 2.48, "volume_Å3_per_atom": 23.9, "magnetic_order": "antiferromagnetic", "kind_of_order_is_decided_in_this_method": true, "net_moment_μB_per_formula_unit": 0.0, "dimensions_of_bonding": 3, "is_polar": false, "nearest_neighbours_Å": {"In–Cl": 2.76, "Na–Cl": 2.82}, "neighbours": {"Na": "6 Cl at 2.82 Å [NaCl₆ octahedron]", "In": "6 Cl at 2.76 Å [InCl₆ octahedron]", "Cl1": "6 Na at 2.82 Å", "Cl2": "1 In at 2.76 Å and 4 Na at 2.82 Å"}, "shortest_distances_of_other_pairs_Å": {"Na–Na": 3.99, "Na–In": 3.99}, "lowest_mixture_of_other_formulas": [{"formula": "NaCl", "space_group": "Fm-3m", "share_of_atoms": 0.633, "formation_energy_eV_per_atom": -2.098, "structure_is_from": "the Materials Project"}, {"formula": "Na3InCl6", "space_group": "P-31c", "share_of_atoms": 0.278, "formation_energy_eV_per_atom": -1.829, "structure_is_from": "the Materials Project"}, {"formula": "In7Cl9", "space_group": "Pa-3", "share_of_atoms": 0.089, "formation_energy_eV_per_atom": -1.098, "structure_is_from": "the Materials Project"}], "energy_above_that_mixture_meV_per_atom": 54}, "notes_on_the_results": {"notes": ["Through its 6 Cl, Na shares edges with 8 Na and 2 In, and corners with 6 Na (Na–Cl–Na 178 to 180°). Through its 6 Cl, In shares edges with 12 Na.", "In r²SCAN, a gap as narrow as this crystal's is often half the real one, or less."]}, "run_times": {"relaxation_and_ground_state": ["The learned potential PET-MAD, first guess at the structure, which DFT may not use (15 atoms): 12 s on 4 vCPUs (AMD EPYC).", "r²SCAN single point, 3 runs (15 atoms): from 7 s (4×4×4 k-mesh, light settings) to 12 s (4×4×4 k-mesh, spin-polarised, light settings) on 4 vCPUs (Intel Xeon), summing to 29 s.", "r²SCAN single point, 5 runs (spin-polarised): from 8 s (15 atoms, 7×7×7 k-mesh) to 34 s (30 atoms, 216 k-points) on 16 vCPUs, summing to 76 s.", "r²SCAN relaxation (15 atoms, 5×5×5 k-mesh, spin-polarised, 4 steps): 9 s on 16 vCPUs (Intel Xeon).", "r²SCAN single point with band energies, 2 runs (30 atoms, 216 k-points, spin-polarised): 64 s (bands at 34 k-points) and 72 s (bands at 44 k-points) on 16 vCPUs (Intel Xeon).", "Together these used 62 vCPU-minutes."]}}